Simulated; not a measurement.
{"material": "amorphous SiO₂/largely crystalline HfO₂ with an oxide layer of 75% Sn and 25% Mg", "family": "dipole layers between amorphous silica and largely crystalline hafnia", "design": {"dopant": "Sn", "codopant": "Mg", "share": 25}, "added_cations_1e14_per_cm2": {"Mg": 1.81, "Sn": 5.44}, "method": "Learned potentials made this structure. NEP89 quenched the two films, and PET-MAD relaxed them, and then, with every mass set to 25 u, melted the middle of the stack at 5000 K, held it at 3200 K for 4.5 ps, cooled it to 1400 K in 9 ps and then to 100 K, and relaxed it. r²SCAN at 500 eV (PAW, Γ point, dipole correction) then relaxed it for up to 12 steps, towards 0.12 eV/Å. Atoms tagged 0 stayed where the potentials put them, and those tagged 2 moved as one body. The undoped stacks' and crystalline oxides' values were calculated beforehand in the DFT code, with the same PAW files. A threshold shift is the vacuum step of a blank, which is the same stack with a layer of HfO₂, less this stack's.", "check_against_measurements": "This method missed its check: for six elements, differences between mean shifts were 0.32 V off, where 0.25 was allowed and predicting no change gives 0.44. That supports a large change's direction, and not its size. The other quantities are unchecked. No measured shift was compared for Sn.", "limits": "There is no silicon channel, gate metal or fixed charge, and the layer was put at the interface by hand. The potentials have no explicit long-range electrostatics. PET-MAD's energies favour large dipoles more than r²SCAN's do, so it probably exaggerates differences between layers. The slab's free faces can set its gap. The melt's height is fixed by an assumed volume for each oxide, which the added thickness mostly repeats.", "note": "This is one small glass. Its step scatters from glass to glass by 0.6 to 1.2 V, depending on the layer, so only the mean of many is a prediction. A state's shares are as the DFT code divides it among the atoms, and another division would give other shares.", "zero_of_the_shifts": "The blank only adds HfO₂ to HfO₂, which should shift nothing, yet its vacuum step lies 0.26 ± 0.05 V from that of the stack with no layer, for an unknown cause. So the zero of these shifts is unsure by about that much, and those from the blank were mostly more negative than the measured ones. This layer's mean shift is negative from the blank and positive from the stack with no layer, so the calculation doesn't show which way it moves a threshold.", "threshold_shift_of_all_cells_V": {"mean": -0.098, "standard_error": 0.077, "cells": 116, "mean_from_the_stack_with_no_layer": 0.179}, "r2SCAN": {"vacuum_step_hafnia_less_silica_eV": -1.724, "slab_gap_eV": 2.917, "highest_filled_state_shares": {"O": 0.97, "Si": 0.03, "Hf": 0.0, "Sn": 0.01, "Mg": 0.0}, "lowest_empty_state_shares": {"O": 0.6, "Si": 0.02, "Hf": 0.06, "Sn": 0.32, "Mg": 0.01}, "threshold_shift_V": 0.08, "largest_force_left_eV_per_angstrom": 0.101, "dopants": {"Mg": {"effective_coordination_number": 4.31, "oxygen_bond_angstrom": 2.003, "share_of_its_oxygens_on_Si": 0.33, "share_of_its_oxygens_on_Hf": 0.56}, "Sn": {"effective_coordination_number": 4.96, "oxygen_bond_angstrom": 2.027, "share_of_its_oxygens_on_Si": 0.36, "share_of_its_oxygens_on_Hf": 0.56}}, "Si_O_Si_bridges": 42, "oxygens_on_one_Si": 12, "O_O_bonds": 0}, "structure_from_the_learned_potentials": {"cell_angstrom": [10.5, 10.5, 29.0], "elements": "O O O O O O Si Si Si O O O Si O Si Si Si Si O O O O O Si O O O Si O O Si O O O Si O O O Si O O Si O O O O O Si Si O Si O O O O O Si O O Si O Si O Si Si Si O O Si O O O O Hf Hf O Hf Hf O O Hf O O O Hf O O O O O O O Hf O Hf O O O O O Hf Hf O O O Hf Hf Hf O Hf O Hf O O O Hf O Hf O O O O O Hf O O O O O Hf O O Hf O Hf O O O Hf O O Hf Hf O O O Sn Mg O O O O Sn Sn O O Sn Sn O O O O O Sn O Mg", "tags": "1100110000001101000110000111010110110110110000010000101110000101010101111222211212222121212221212122212221121111211212122121111222121111111122121111111111111111111111", "positions_angstrom": [[9.444, 4.708, 12.259], [4.228, 5.205, 10.889], [2.245, 6.961, 5.983], [9.739, 0.756, 5.197], [9.653, 2.624, 10.026], [7.574, 10.355, 9.884], [4.377, 3.445, 6.765], [8.325, 4.834, 6.545], [2.793, 5.748, 6.912], [3.972, 4.904, 6.132], [1.731, 2.239, 8.835], [9.006, 8.667, 5.524], [5.582, 9.779, 12.256], [5.123, 8.264, 12.638], [6.05, 4.673, 8.773], [8.113, 0.177, 11.42], [5.438, 9.182, 6.601], [8.047, 7.608, 6.322], [8.058, 1.578, 6.968], [1.186, 1.244, 11.108], [3.229, 7.497, 10.642], [2.16, 9.079, 7.734], [0.265, 2.458, 6.773], [9.608, 6.411, 8.556], [4.755, 3.789, 8.325], [6.93, 3.788, 9.738], [2.652, 7.183, 13.412], [0.658, 10.213, 11.233], [3.973, 8.956, 5.926], [4.928, 5.769, 13.383], [6.451, 1.424, 6.845], [9.635, 10.242, 11.779], [8.69, 4.541, 15.681], [10.213, 9.863, 7.404], [0.088, 5.253, 11.2], [1.108, 4.028, 10.806], [1.187, 9.284, 5.326], [5.632, 6.212, 9.219], [4.811, 0.516, 15.028], [9.506, 5.06, 7.658], [9.577, 5.861, 10.064], [5.446, 7.209, 13.828], [5.422, 9.258, 8.244], [1.712, 4.614, 7.383], [3.032, 2.526, 6.651], [6.487, 8.022, 6.195], [5.645, 2.652, 6.133], [4.064, 6.386, 9.727], [9.346, 2.083, 6.107], [3.34, 6.514, 8.224], [2.411, 8.58, 6.198], [6.914, 4.845, 7.392], [7.191, 9.733, 12.372], [8.411, 7.38, 7.93], [0.551, 9.544, 9.794], [0.983, 6.503, 11.66], [0.763, 2.519, 10.166], [0.404, 7.352, 8.327], [8.251, 6.157, 5.608], [1.647, 2.975, 7.406], [6.047, 0.08, 6.042], [2.172, 7.611, 11.904], [5.942, 1.275, 8.378], [5.147, 4.696, 12.162], [10.173, 9.781, 5.783], [6.018, 10.401, 9.303], [8.738, 3.546, 5.623], [5.162, 10.241, 10.73], [0.667, 8.96, 8.348], [0.712, 4.143, 14.369], [1.851, 1.524, 13.712], [7.031, 7.161, 14.286], [4.049, 1.624, 17.919], [2.025, 4.39, 22.271], [9.022, 4.384, 22.277], [0.273, 0.248, 21.979], [0.278, 6.973, 23.372], [6.994, 8.224, 16.14], [7.239, 9.286, 17.975], [7.276, 5.499, 21.992], [8.807, 0.32, 17.308], [7.276, 0.25, 21.986], [5.527, 5.83, 23.803], [0.257, 2.97, 21.788], [3.774, 1.72, 23.372], [6.77, 4.544, 12.244], [2.023, 0.58, 23.789], [3.841, 4.179, 18.192], [5.521, 3.018, 23.757], [1.727, 1.575, 19.66], [2.033, 8.273, 23.735], [3.792, 8.222, 21.784], [0.269, 1.722, 23.371], [2.106, 9.316, 20.08], [3.783, 6.975, 23.372], [6.909, 4.256, 18.125], [9.028, 8.27, 23.749], [7.292, 1.473, 18.12], [2.029, 5.833, 23.795], [2.016, 3.02, 23.738], [5.528, 9.635, 22.268], [0.4, 10.335, 19.583], [9.024, 0.575, 23.797], [3.777, 0.25, 21.977], [5.533, 8.272, 23.747], [7.077, 2.939, 19.664], [5.526, 0.379, 18.347], [5.527, 4.384, 22.28], [1.313, 9.32, 15.5], [3.606, 2.73, 19.637], [2.006, 4.099, 20.151], [3.228, 8.332, 16.413], [5.519, 0.575, 23.795], [10.423, 9.6, 17.78], [10.256, 4.235, 17.815], [7.272, 1.721, 23.379], [4.006, 9.434, 17.937], [9.024, 9.634, 22.27], [3.424, 10.299, 15.536], [9.031, 5.828, 23.801], [3.782, 2.971, 21.791], [5.956, 10.402, 16.023], [3.78, 5.497, 21.987], [8.457, 5.454, 17.675], [9.016, 9.57, 20.162], [1.618, 7.008, 16.252], [5.599, 7.048, 19.842], [9.015, 3.018, 23.755], [7.27, 2.968, 21.794], [2.026, 9.639, 22.264], [8.771, 7.147, 16.602], [0.274, 5.496, 21.986], [5.247, 5.569, 18.509], [9.834, 1.437, 18.816], [0.31, 3.148, 19.592], [8.933, 3.826, 20.124], [5.465, 1.68, 19.947], [3.669, 7.0, 18.07], [3.914, 8.301, 19.632], [5.488, 4.228, 20.173], [0.272, 8.221, 21.786], [7.28, 6.975, 23.379], [10.295, 3.392, 15.963], [7.282, 8.219, 21.789], [7.791, 1.683, 11.913], [4.46, 2.119, 15.15], [10.264, 8.158, 15.829], [8.58, 5.671, 13.979], [10.267, 6.825, 14.301], [8.478, 6.615, 19.274], [8.656, 9.461, 15.699], [1.708, 2.453, 16.478], [8.154, 3.451, 11.184], [3.1, 3.01, 13.852], [5.0, 0.234, 13.436], [4.4, 3.285, 12.47], [1.51, 0.759, 15.492], [7.418, 8.194, 19.725], [4.83, 7.798, 15.284], [9.885, 1.396, 15.896], [6.469, 6.585, 17.204], [1.617, 9.153, 12.037], [3.144, 4.575, 15.09], [1.617, 5.905, 14.55], [5.565, 9.544, 20.049], [3.57, 3.106, 16.655]]}, "structure_after_r2SCAN": {"cell_angstrom": [10.5, 10.5, 29.0], "elements": "O O O O O O Si Si Si O O O Si O Si Si Si Si O O O O O Si O O O Si O O Si O O O Si O O O Si O O Si O O O O O Si Si O Si O O O O O Si O O Si O Si O Si Si Si O O Si O O O O Hf Hf O Hf Hf O O Hf O O O Hf O O O O O O O Hf O Hf O O O O O Hf Hf O O O Hf Hf Hf O Hf O Hf O O O Hf O Hf O O O O O Hf O O O O O Hf O O Hf O Hf O O O Hf O O Hf Hf O O O Sn Mg O O O O Sn Sn O O Sn Sn O O O O O Sn O Mg", "tags": "1100110000001101000110000111010110110110110000010000101110000101010101111222211212222121212221212122212221121111211212122121111222121111111122121111111111111111111111", "positions_angstrom": [[9.211, 4.584, 12.15], [4.002, 4.918, 10.688], [2.245, 6.961, 5.983], [9.739, 0.756, 5.197], [9.593, 2.451, 10.03], [7.592, 10.301, 9.835], [4.377, 3.445, 6.765], [8.325, 4.834, 6.545], [2.793, 5.748, 6.912], [3.972, 4.904, 6.132], [1.731, 2.239, 8.835], [9.006, 8.667, 5.524], [5.577, 9.596, 12.15], [5.074, 8.077, 12.473], [6.05, 4.673, 8.773], [8.105, 0.013, 11.395], [5.438, 9.182, 6.601], [8.047, 7.608, 6.322], [8.058, 1.578, 6.968], [1.201, 1.159, 11.072], [3.118, 7.284, 10.738], [2.16, 9.079, 7.734], [0.265, 2.458, 6.773], [9.608, 6.411, 8.556], [4.755, 3.789, 8.325], [7.078, 3.803, 9.598], [2.51, 7.155, 13.593], [0.654, 10.137, 11.256], [3.973, 8.956, 5.926], [4.639, 5.573, 13.13], [6.451, 1.424, 6.845], [9.628, 10.138, 11.783], [8.467, 4.119, 15.426], [10.213, 9.863, 7.404], [-0.026, 5.134, 11.221], [0.986, 3.912, 10.837], [1.187, 9.284, 5.326], [5.589, 6.158, 9.345], [4.574, 0.338, 14.825], [9.506, 5.06, 7.658], [9.637, 5.922, 10.082], [5.326, 6.934, 13.594], [5.422, 9.258, 8.244], [1.712, 4.614, 7.383], [3.032, 2.526, 6.651], [6.487, 8.022, 6.195], [5.645, 2.652, 6.133], [3.975, 6.255, 9.736], [9.346, 2.083, 6.107], [3.34, 6.514, 8.224], [2.411, 8.58, 6.198], [6.914, 4.845, 7.392], [7.184, 9.5, 12.269], [8.411, 7.38, 7.93], [0.548, 9.508, 9.801], [0.963, 6.236, 11.917], [0.708, 2.417, 10.141], [0.404, 7.352, 8.327], [8.251, 6.157, 5.608], [1.647, 2.975, 7.406], [6.047, 0.08, 6.042], [2.098, 7.472, 12.015], [5.942, 1.275, 8.378], [4.796, 4.364, 12.024], [10.173, 9.781, 5.783], [6.032, 10.383, 9.275], [8.738, 3.546, 5.623], [5.172, 10.172, 10.672], [0.667, 8.96, 8.348], [0.56, 3.786, 14.062], [1.412, 1.159, 13.586], [6.9, 6.733, 14.016], [3.679, 1.25, 17.63], [1.644, 3.871, 22.017], [8.642, 3.865, 22.024], [-0.107, -0.271, 21.726], [-0.102, 6.454, 23.119], [6.84, 7.606, 15.971], [6.809, 8.761, 17.703], [6.896, 4.98, 21.739], [8.446, -0.112, 17.061], [6.896, -0.269, 21.733], [5.147, 5.31, 23.55], [-0.123, 2.451, 21.535], [3.394, 1.201, 23.118], [6.379, 4.049, 12.111], [1.643, 0.061, 23.536], [3.48, 3.805, 18.004], [5.141, 2.499, 23.503], [1.395, 1.061, 19.425], [1.653, 7.754, 23.482], [3.412, 7.703, 21.53], [-0.111, 1.202, 23.118], [1.747, 8.793, 19.815], [3.402, 6.456, 23.118], [6.582, 3.7, 17.877], [8.648, 7.752, 23.496], [6.998, 0.949, 18.028], [1.648, 5.314, 23.542], [1.636, 2.501, 23.485], [5.148, 9.116, 22.014], [0.042, 9.801, 19.372], [8.644, 0.056, 23.543], [3.397, -0.269, 21.724], [5.152, 7.752, 23.493], [6.706, 2.431, 19.446], [5.138, -0.035, 18.056], [5.147, 3.865, 22.026], [1.112, 8.966, 15.532], [3.239, 2.278, 19.378], [1.617, 3.603, 19.894], [3.028, 7.939, 16.074], [5.139, 0.056, 23.541], [10.004, 9.036, 17.601], [9.947, 3.67, 17.549], [6.892, 1.202, 23.126], [3.599, 9.049, 17.659], [8.643, 9.115, 22.016], [3.246, 9.92, 15.176], [8.651, 5.309, 23.547], [3.402, 2.452, 21.537], [5.682, 10.429, 15.928], [3.4, 4.978, 21.734], [8.168, 4.886, 17.525], [8.617, 9.058, 19.914], [1.365, 6.643, 16.178], [5.254, 6.563, 19.606], [8.635, 2.499, 23.501], [6.89, 2.449, 21.54], [1.646, 9.12, 22.01], [8.586, 6.602, 16.479], [-0.106, 4.977, 21.733], [4.968, 5.089, 18.271], [9.529, 0.893, 18.578], [-0.039, 2.614, 19.347], [8.574, 3.342, 19.834], [5.054, 1.207, 19.694], [3.512, 6.593, 17.713], [3.567, 7.841, 19.33], [5.137, 3.745, 19.93], [-0.108, 7.702, 21.533], [6.9, 6.456, 23.125], [10.021, 2.938, 15.661], [6.902, 7.7, 21.535], [7.743, 1.488, 11.952], [3.992, 1.866, 14.874], [10.067, 7.763, 15.873], [8.422, 5.412, 13.883], [10.065, 6.539, 14.237], [8.07, 6.102, 19.077], [8.396, 8.948, 15.533], [1.43, 2.122, 16.242], [8.006, 3.226, 11.146], [2.52, 2.785, 13.678], [4.986, 0.058, 13.294], [3.853, 3.082, 12.332], [1.381, 0.364, 15.36], [7.032, 7.716, 19.483], [4.809, 7.52, 15.086], [9.557, 0.985, 15.741], [6.261, 5.958, 16.923], [1.544, 9.011, 12.057], [2.871, 4.349, 14.934], [1.378, 5.643, 14.4], [5.187, 9.059, 19.784], [3.278, 2.83, 16.418]]}, "run_times": ["melt and quench of 2 cells with the learned potential PET-MAD, 64 runs (166 atoms): 2,126 to 6,181 s each on 4 vCPUs (AMD EPYC, Intel Xeon).", "r²SCAN relaxation, 127 runs (166 atoms): 137 to 1,280 s each on 16 vCPUs (AMD EPYC, Intel Xeon).", "HSE06 single point, 4 runs (166 atoms): 487 to 764 s each on 16 vCPUs (AMD EPYC, Intel Xeon)."]}